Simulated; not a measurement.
{"formula": "Ba2LaGaSe5", "space_group": "P-1", "property": "effective masses", "method": {"name": "r²SCAN+rVV10 without spin–orbit coupling or phonons, as the bare bands' conductivity masses, averaged over each edge's carriers at 300 K", "program": "The DFT code and BoltzTraP2 26.3.1", "known_error": "In our tests against HSE06 with spin–orbit coupling, r²SCAN's mean masses were 8% off for the electrons of 12 semiconductors and 13% off for the holes of nine, which were mostly too light."}, "notes": ["A carrier's mass is the harmonic mean over directions.", "The distance to the next band is the least at one k-point, among the states within 0.1 eV of the edge.", "Coordinates of k are in the reciprocal axes of the conventional cell.", "The remaining notes are on the crystal's structure and ground state.", "The gap in r²SCAN+rVV10 is typically 20 to 30% too narrow, by our tests."], "caution": "The crystal's structure or ground state is in some doubt; see the notes after the results.", "structure": {"cell": {"a": 7.316, "b": 8.922, "c": 9.604, "alpha": 103.99, "beta": 102.88, "gamma": 107.94}, "sites": [["Ba", "2i", 0.1353, 0.4789, 0.2997], ["Ba", "2i", 0.1652, 0.9931, 0.298], ["La", "2i", 0.4962, 0.2338, 0.9959], ["Ga", "2i", 0.3006, 0.3687, 0.6837], ["Se", "2i", 0.0154, 0.7641, 0.51], ["Se", "2i", 0.1899, 0.9046, 0.9431], ["Se", "2i", 0.1958, 0.4018, 0.9154], ["Se", "2i", 0.479, 0.6437, 0.6794], ["Se", "2i", 0.488, 0.1878, 0.6737]], "relaxed_in": "r²SCAN+rVV10", "starting_structure": "a guess, made by putting other elements into another crystal's structure, and relaxing or resizing it with learned potentials"}, "values": {"electron_mass_mₑ": 0.63, "electron_masses_by_direction_mₑ": {"at 3° from b": 0.42, "at 11° from the normal to the bc plane": 0.58, "at 9° from the normal to the ab plane": 1.5}, "electron_density_of_states_mass_mₑ": 0.69, "effective_density_of_conduction_states_at_300_K_per_cm3": 1.4e+19, "conduction_bottom_at": "zone-boundary point k = (0.5, 0, −0.5)", "distance_to_the_next_conduction_band_eV": 0.59, "hole_mass_mₑ": 0.94, "hole_masses_by_direction_mₑ": {"at 9° from the normal to the ab plane": 0.4, "at 15° from the normal to the ac plane": 2.7, "at 8° from a": 3.2}, "hole_density_of_states_mass_mₑ": 1.3, "effective_density_of_valence_states_at_300_K_per_cm3": 3.9e+19, "valence_top_at": "Γ", "distance_to_the_next_valence_band_eV": 0.09}, "ground_state": {"method": "r²SCAN+rVV10", "program": "dft", "energy_above_hull_meV_per_atom": 8, "magnetic_order": "none"}, "notes_on_the_results": {"notes": ["The remaining notes are on the crystal's structure and ground state.", "The crystal lies 8 meV per atom above another structure of this formula, one from OQMD in space group Pnma."]}, "run_times": {"this_property": ["r²SCAN+rVV10 single point with band energies, 5 runs (18 atoms, 24 k-points): from 23 s (bands at 61 k-points) to 66 s (bands at 320 k-points) on 16 vCPUs (AMD EPYC), summing to 4.4 min.", "BoltzTraP2, band interpolation and Boltzmann transport (18 atoms, 6 bands, 575 irreducible k-points): 7 s on 4 vCPUs (Intel Xeon).", "Together these used 71 vCPU-minutes."]}}